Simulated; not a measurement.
{"formula": "Ti6AgSn", "space_group": "P-6m2", "property": "relaxed structure and formation energy", "method": {"name": "r²SCAN", "program": "dft", "known_error": "On alloys and other crystals with few anions or none in our tests, it missed measured formation enthalpies by 0.05 eV per atom and volumes by 1.5% on average. Its competing phases and elements may have used any of our builds. Put on one zero, their energies agreed within 0.13 meV per atom in nine of ten, but about one magnetic run in fifty ended in another state."}, "notes": ["A learned potential took the relaxation's first steps, and DFT finished it. No distortion of lower symmetry was looked for, except any that an order of spins or orbitals brings, so the crystal may be unstable against one.", "The values with spin–orbit coupling rest on a further run, with no atom moved and the spins started along c. All the others leave it out.", "The hull is built from a list of measured and predicted phases of these elements, in the same method. Most of those were relaxed by a learned potential and then loosely by DFT, which in a few left the potential's cell as it was.", "In our tests the cohesive energies of 22 transition metals missed by 0.4 eV per atom on average, and a compound carries its elements' errors in proportion.", "The states at the Fermi level are averaged over about 0.1 eV.", "A label such as Ti1 counts that element's sites, in the structure's order.", "The formation energy is relative to ω-Ti (lower in r²SCAN than its usual form), fcc Ag and grey Sn.", "Our list of phases has no other structure of this formula, so none was compared.", "r²SCAN puts grey tin, the reference for Sn, about 0.1 eV per atom too far below white tin, the metal (against the real difference in Mehl et al., arXiv:2010.07168). So a metal's formation energy can be about 0.1 eV too high for each Sn atom, as our fit to measured intermetallics also finds, with a wide scatter. That changes its energy above the hull only where elemental Sn is a competing phase.", "r²SCAN can give a metal moments that are too large, or that the real one lacks, and can choose the wrong order."], "caution": "Some of these results are doubtful; see the notes after them.", "structure": {"cell": {"a": 5.852, "c": 4.781}, "sites": [["Ti", "3j", 0.4996, 0.5004, 0], ["Ti", "3k", 0.8315, 0.1685, 0.5], ["Ag", "1a", 0, 0, 0], ["Sn", "1d", "1/3", "2/3", 0.5]], "relaxed_in": "r²SCAN", "before_relaxation": {"source": "a calculated one from the Alexandria database", "space_group": "P-6m2", "cell": {"a": 5.826, "c": 4.784}, "sites": [["Ti", "3j", 0.499, 0.501, 0], ["Ti", "3k", 0.8307, 0.1693, 0.5], ["Ag", "1a", 0, 0, 0], ["Sn", "1d", "1/3", "2/3", 0.5]]}}, "values": {"formation_energy_eV_per_atom": -0.125, "energy_above_hull_meV_per_atom": 63, "cohesive_energy_eV_per_atom": 4.4, "band_gap_eV": 0.0, "states_at_fermi_level_per_eV_per_atom": 0.59, "unenhanced_sommerfeld_coefficient_mJ_per_K2_per_mol_of_atoms": 1.38, "density_g_per_cm3": 6.02, "volume_Å3_per_atom": 17.72, "magnetic_order": "antiferromagnetic", "kind_of_order_is_decided_in_this_method": true, "net_moment_μB_per_formula_unit": 0.0, "formation_energy_with_spin_orbit_eV_per_atom": -0.126, "band_gap_with_spin_orbit_eV": 0.0, "states_at_fermi_level_with_spin_orbit_per_eV_per_atom": 0.59, "dimensions_of_bonding": 3, "is_polar": false, "nearest_neighbours_Å": {"Ti–Ti": 2.89, "Ti–Sn": 2.92, "Ti–Ag": 2.93}, "neighbours": {"Ti1": "8 Ti (6 at 2.92 and 2 at 2.93 Å), 2 Sn at 2.92 Å and 2 Ag at 2.93 Å [anticuboctahedron]", "Ti2": "8 Ti (2 at 2.89, 4 at 2.92 and 2 at 2.96 Å), 2 Sn at 2.93 Å and 2 Ag at 2.94 Å [anticuboctahedron]", "Ag": "12 Ti (6 at 2.93 and 6 at 2.94 Å) [anticuboctahedron]", "Sn": "12 Ti (6 at 2.92 and 6 at 2.93 Å) [anticuboctahedron]"}, "lowest_mixture_of_other_formulas": [{"formula": "Ti3Sn", "space_group": "Pm-3n", "share_of_atoms": 0.5, "formation_energy_eV_per_atom": -0.344, "structure_is_by_analogy": true}, {"formula": "Ti2Ag", "space_group": "I4/mmm", "share_of_atoms": 0.375, "formation_energy_eV_per_atom": -0.043, "structure_is_from": "the Materials Project"}, {"formula": "Ti", "share_of_atoms": 0.125}], "energy_above_that_mixture_meV_per_atom": 63}, "notes_on_the_results": {"notes": ["In its magnetic order, a distortion strains the crystal by up to 1.0% and shifts atoms by up to 0.05 Å, which is averaged out in the structure that is given."]}, "run_times": {"relaxation_and_ground_state": ["The learned potential PET-MAD, first guess at the structure, which DFT may not use (8 atoms): 19 s on 4 vCPUs (AMD EPYC).", "r²SCAN single point (8 atoms, 80 k-points, spin-polarised): 1.7 min on 4 vCPUs (AMD EPYC).", "r²SCAN single point (8 atoms, 288 k-points, spin-polarised, light settings): 93 s on 16 vCPUs (Intel Xeon).", "r²SCAN relaxation, 2 runs (spin-polarised): 20 s (8 atoms, 392 k-points, 6 steps) and 48 s (16 atoms, 144 k-points, 7 steps) on 16 vCPUs.", "r²SCAN single point, 10 runs (8 atoms): from 7 s (288 k-points, light settings) to 50 s (1,100 k-points, spin-polarised) on 4 vCPUs, summing to 5.0 min.", "r²SCAN single point, 9 runs (spin-polarised): from 11 s to 73 s (both of those: 16 atoms, 144 k-points, light settings) on 16 vCPUs, summing to 5.2 min.", "r²SCAN single point with band energies (16 atoms, 550 k-points, bands at 174 k-points, spin-polarised): 81 s on 16 vCPUs (AMD EPYC).", "r²SCAN single point with density of states (16 atoms, 90 k-points, 720-point k-mesh for the density of states, spin-polarised): 53 s on 16 vCPUs (AMD EPYC).", "r²SCAN+SOC single point with density of states (16 atoms, 90 k-points, 720-point k-mesh for the density of states): 2.4 min on 16 vCPUs (AMD EPYC).", "Together these used 3.8 vCPU-hours."]}}